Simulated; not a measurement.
{"material": "amorphous As₄₀Se₄₀Te₂₀", "nominal_atomic_percent": {"As": 40.0, "Se": 40.0, "Te": 20.0}, "how_its_cells_were_made": "A learned potential (a NEP) cooled 6 melts of about 100 atoms (starting temperature 1200 K) at 0.7 K/ps, under 0.3 GPa, and another, PET-MAD, annealed them. VASP, in r²SCAN+rVV10 without spin, then relaxed each glass's atoms and volume at 0 K. The melts were cooled under a load, which was chosen to bring six trial glasses near their measured densities. So fast a quench leaves more disorder than a real glass has, and the composition may really crystallise or unmix.", "cell": "Number 2 of 6. One cell's values scatter about the glass's.", "atoms_in_the_cell": {"As": 40, "Se": 40, "Te": 20}, "structure": {"method": "A learned potential's quench, last relaxed in r²SCAN+rVV10 by our DFT code.", "cubic_cell_side_angstrom": 14.532, "positions_angstrom": {"As": [[11.24, 10.15, 2.73], [9.03, 7.52, 5.69], [3.76, 9.43, 12.23], [4.05, 13.3, 13.07], [2.52, 3.86, 3.35], [11.41, 7.02, 6.17], [1.86, 10.72, 6.36], [9.07, 2.63, 11.61], [9.54, 7.63, 0.97], [12.98, 13.49, 2.93], [7.15, 0.14, 9.16], [1.62, 13.98, 0.78], [13.11, 8.71, 12.84], [1.81, 2.6, 13.36], [5.86, 11.27, 3.57], [2.73, 8.66, 8.94], [0.95, 0.75, 7.27], [11.03, 11.1, 10.9], [13.28, 11.29, 0.11], [10.58, 14.19, 5.66], [14.51, 5.6, 7.59], [6.07, 1.12, 0.27], [14.18, 8.04, 8.19], [7.16, 10.46, 14.49], [9.21, 1.01, 8.18], [8.26, 13.49, 1.57], [9.18, 12.21, 5.13], [4.84, 4.23, 2.39], [3.4, 7.3, 4.54], [11.01, 14.29, 10.11], [12.66, 2.44, 8.14], [14.19, 13.31, 6.46], [6.72, 5.55, 11.64], [8.78, 3.24, 9.2], [5.66, 11.74, 6.91], [14.0, 5.33, 12.25], [2.79, 6.53, 10.32], [3.82, 9.16, 1.33], [2.23, 14.17, 11.49], [8.89, 5.03, 5.32]], "Se": [[13.62, 10.3, 2.26], [2.08, 10.17, 10.66], [5.79, 0.28, 12.52], [2.42, 10.13, 14.12], [3.03, 1.4, 0.63], [13.16, 10.02, 10.8], [0.47, 14.23, 13.15], [11.67, 13.1, 12.1], [0.69, 11.9, 8.13], [10.84, 4.67, 6.7], [0.14, 0.61, 2.31], [1.25, 12.46, 4.81], [8.78, 1.29, 5.86], [11.14, 7.72, 2.79], [8.5, 1.14, 0.59], [8.06, 9.28, 1.95], [14.14, 2.45, 6.21], [11.41, 12.26, 8.79], [11.34, 9.98, 13.88], [2.88, 1.97, 11.34], [5.67, 6.73, 7.72], [0.14, 5.87, 0.0], [2.15, 5.09, 8.56], [6.61, 7.21, 13.4], [8.66, 14.02, 10.95], [2.53, 5.22, 5.29], [8.49, 5.48, 1.54], [3.53, 10.95, 2.92], [5.96, 9.8, 5.52], [5.52, 13.2, 4.94], [13.07, 4.63, 9.22], [6.53, 2.57, 9.76], [14.03, 0.82, 9.28], [11.96, 6.68, 12.24], [0.73, 7.2, 11.37], [8.71, 12.23, 14.07], [5.83, 13.53, 1.45], [9.01, 5.03, 12.13], [11.75, 8.05, 8.3], [11.96, 13.21, 0.79]], "Te": [[2.75, 1.51, 4.61], [6.22, 3.49, 6.25], [11.5, 3.1, 0.23], [11.15, 0.77, 3.36], [4.0, 1.91, 7.04], [5.37, 8.99, 9.02], [14.01, 3.6, 1.1], [8.16, 9.09, 12.49], [0.09, 8.77, 5.7], [3.09, 4.89, 13.78], [8.25, 12.01, 7.61], [5.64, 6.5, 3.39], [11.35, 10.67, 5.33], [8.18, 6.75, 8.09], [10.21, 4.49, 3.11], [1.97, 7.6, 2.36], [11.69, 2.37, 12.01], [5.78, 4.12, 13.62], [5.37, 11.48, 11.74], [6.4, 2.6, 3.69]]}}, "density": {"method": "The volume that VASP's r²SCAN+rVV10 gave after the learned potential's quench.", "known_error": "It was about 4% under the measured density in 32 chalcogenide glasses and films.", "g_per_cm3": 4.71}, "thermal_conductivity": {"method": "Calculated by the harmonic theory of Allen and Feldman, in r²SCAN+rVV10 without spin, by our plane-wave PAW DFT code. That relaxed the cell's atoms again at its volume, to 0.003 eV/Å, and found its force constants by perturbation theory, at 300 eV and Γ. They were interpolated to 4×4×4 wavevectors, with the long-ranged forces of the Born charges. A mode's diffusivity sums its couplings to the others by the heat flux, and we gave that sum's delta function a Gaussian's standard deviation of 0.35 meV, which is four spacings of the lower half of the modes. The modes have Bose–Einstein statistics, and the structure is frozen at every temperature. Anharmonicity, the long free paths of sound waves, any electrons' heat and a film's interfaces are left out.", "known_error": "It usually reads low, and it failed its check on changes. For about 35 chalcogenide glasses and films at room temperature, it gave a median of about 0.75 of the measured value, and 0.6 to 1.15 for eight in ten. Most bulk selenides read about 0.7, as did Ge₂Sb₂Te₅, the best-measured film, while one laboratory's films and two Te-rich glasses mostly read high. It followed the changes among bulk Ge–Ga–Se glasses, but among like tellurides it did worse than assuming none. Other temperatures are unchecked, and many such glasses soften or crystallise below 600 K.", "at_300_k_w_per_m_k": 0.134, "along_x_y_and_z_at_300_k_w_per_m_k": [0.126, 0.149, 0.128], "by_temperature_w_per_m_k": {"100 K": 0.124, "150 K": 0.13, "200 K": 0.132, "250 K": 0.134, "300 K": 0.134, "400 K": 0.135, "500 K": 0.136, "600 K": 0.136}}, "dielectric_response": {"method": "Perturbation theory in r²SCAN+rVV10 by our DFT code, on one shifted k-point, with the ions' part from the harmonic modes at Γ. One soft mode can dominate that part in a cell.", "known_error": "These weren't checked against measurements, and defect levels in a quenched cell's gap can inflate them. In 99 chalcogenide cells the electronic constant was a median 6% above that of a method in VASP, and the static one 9%. In this cell, the program warned that the k-points may be too few for this response.", "electronic_dielectric_constant": 9.83, "static_dielectric_constant": 13.5, "mean_born_charges_e": {"As": 1.33, "Se": -1.15, "Te": -0.35}}, "run_times": ["r²SCAN+rVV10 relaxation, perturbation theory with a field and Allen–Feldman sums in our DFT code (100 atoms): 1,237 s on 16 vCPUs (AMD EPYC)."]}